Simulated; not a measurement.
{"film": "amorphous InGaZnO₄ of low density (5.53 g/cm³)", "defect": "an oxygen vacancy", "method": "Plane-wave PAW DFT in VASP 6.6.1, with the potentials In_d, Ga_d_GW, Zn, O and H, at 450 eV, in a periodic amorphous cell of about 72 metal atoms, made self-consistent at the one k-point (¼, ¼, ¼). Each run begins with a rough one in PBEsol, which in a charged cell gives a BRMIX warning, as it starts from neutral atoms. Every run is a single point at a structure that r²SCAN relaxed in our DFT code, in a cell that a learned potential had quenched. A defect's structure is a minimum from a search about one site. It needn't be the lowest there, nor its charge the stable one. The cell has one defect for about 100 O, and a uniform background cancels any charge. Its O are matched to the perfect film's by the least movement, which also names any vacant site, and a distance from the defect is from the nearest of that site and its H. The O K edge is the absorption of X-rays by one O's 1s electron, in the dipole approximation, as the mean of three polarisations. The cell is made self-consistent, without spin, with a whole 1s electron or half of one taken from that O and from the cell, in the meta-GGA r²SCAN or LAK. With that density held, the empty levels are found at four special k-points. A line's energy is its level, plus the cost in total energy of the whole hole in the same functional, plus one constant for each method, which puts crystalline ZnO's highest peak at 537.6 eV, the median of seven published spectra, which span 1.1 eV. Lines are Gaussians, 1 eV wide at half height, and there are no vibrations or excitations of a second electron. Everything is for 528 to 548 eV. The edge is where the cross-section first reaches 0.25 Mb, the mean energy is weighted by it, and a peak is a maximum that stands out by 3% of the highest. An initial-state shift is the depth of r²SCAN's 1s level with no hole, less the mean in the perfect cell. For that, the levels of the half of the atoms that lie furthest from the defect are aligned with the perfect cell's. The O is the hydroxyl's, or at a vacancy the one within 4 Å whose level the vacancy changes most, up or down. It's compared with the O at the same site of the perfect film. A film's spectrum would be the mean over all its O. The initial-state shifts aren't corrected for the charged defect's periodic images or background. In, Ga and Zn count as bonded to O within 2.65, 2.35 and 2.5 Å, and to H within 2.45, 2.2 and 2.25, and H to O within 1.3.", "film's_making": "The film is modelled by 8 cubic, periodic and stoichiometric cells of 168 atoms, with no surface and no hydrogen of their own. A learned potential cooled each from a melt, at 10 K/ps from 1,900 to 700 K, in a swollen box that it then released, which left it less dense, with wider voids. r²SCAN relaxed the cells to zero pressure, though a cube keeps a shear stress of about 1 GPa, and aged them: it put a vacancy (neutral, and +2) or a proton at each O, or a hydride beside each metal atom, relaxed, undid that and relaxed again, and kept any form that was over 0.04 eV lower with no O–O or metal–metal bond. A wider search can still find lower ones. A sputtered or ALD film isn't made so, and its structure may differ.", "known_errors": "At three sites in r²SCAN with a whole hole, a 3×3×3 mesh in place of the four k-points changed the cross-section by 1% on average, and moved the edge and peaks by at most 0.1 eV, though a faint peak can come or go. No larger cell was tried, and no second code has repeated a spectrum.", "lab_check": "Six measured peaks of crystalline β-Ga₂O₃, In₂O₃ and Mg(OH)₂ were compared with our nearest ones. On the scale that we had fixed beforehand, from the highest peaks of ZnO and MgO, r²SCAN's with a whole hole were 1.0 eV off on average, or 30% of the peaks' spacing, which misses our bar of 15%. That matched different peaks of MgO, so after seeing the spectra we set the scale here on ZnO alone. On it the miss is 0.5 eV (15%) with a whole hole in either functional, which is no fresh test. Half a hole does as well on the oxides, but gives no separate first peak in the hydroxide. The heights weren't checked, and we found no measured spectrum of a film like these or of a defect.", "series": "O K edges: oxygen vacancies in amorphous InGaZnO₄ of low density (5.53 g/cm³)", "cell": {"name": "cell 7, site 147", "atoms_with_no_defect": "In24 Ga24 Zn24 O96", "side_Å": 13.14, "film's_density_g/cm³": 5.53}, "charge": "+2", "metals_about_the_vacant_site_in_the_perfect_film": "GaZn2", "atoms_within_4_Å_of_the_defect_or_described_below,_by_their_numbers_in_this_cell,_xyz_in_Å": "the vacant site: 0.00 0.00 0.00; O 125: -2.09 0.70 -0.46; Zn 68: -1.55 -0.88 -1.39; Ga 24: -1.56 1.21 1.23; O 121: 0.03 1.86 1.74; O 94: 1.92 1.77 -0.53; Ga 39: 0.88 2.87 0.45; O 114: 0.36 -1.82 2.43; O 100: -2.08 -0.11 2.34; Zn 64: 3.10 0.56 0.30; O 112: -0.38 -3.34 0.12; O 159: 3.19 -1.22 -0.53; O 123: -0.94 -2.14 -2.63; O 79: -0.50 3.46 -0.58; O 89: 0.70 0.14 -3.58; O 72: -3.22 -1.70 -0.66; Ga 27: 1.76 -0.93 3.18; O 118: 3.16 -0.42 2.06; Ga 44: 0.77 -3.43 1.51", "about_this_form": ["The film doesn't go back once this defect is undone, so its changes include a lasting rearrangement."], "O": "atom 112", "is": "the most changed O within 4 Å", "neighbours_(and_how_many_O_each_metal_has)": "Ga at 1.81 Å (4 O), In at 2.11 Å (6 O), In at 2.34 Å (5 O)", "from_the_defect_Å": 3.36, "in_the_perfect_film": "Ga at 1.83 Å (4 O), In at 2.14 Å (6 O), Zn at 2.15 Å (4 O), In at 2.59 Å (5 O)", "moved_from_there_Å": 0.27, "initial-state_shift_in_r²SCAN_eV": -0.11, "of_which_the_change_from_the_perfect_film_eV": -0.33, "absorption_in_the_perfect_film": {"cross-section_in_Mb_at_every_0.5_eV_from_528_eV": {"r²SCAN, whole hole": "0.00 0.00 0.00 0.00 0.00 0.01 0.05 0.15 0.36 0.72 0.95 0.99 0.93 0.76 0.76 0.93 0.94 0.81 0.74 0.75 0.70 0.60 0.55 0.52 0.49 0.44 0.38 0.34 0.32 0.34 0.35 0.30 0.27 0.26 0.30 0.34 0.34 0.35 0.36 0.37 0.39", "r²SCAN, half a hole": "0.00 0.00 0.00 0.00 0.01 0.04 0.09 0.19 0.39 0.61 0.79 0.94 0.94 0.86 0.90 1.02 1.02 0.99 1.04 1.03 0.89 0.78 0.73 0.69 0.64 0.55 0.49 0.44 0.44 0.45 0.39 0.33 0.31 0.33 0.37 0.37 0.38 0.38 0.39 0.40 0.41", "LAK, whole hole": "0.00 0.00 0.00 0.00 0.00 0.02 0.07 0.17 0.40 0.75 0.95 0.98 0.88 0.75 0.82 0.93 0.87 0.75 0.70 0.72 0.67 0.57 0.52 0.50 0.46 0.40 0.35 0.33 0.30 0.32 0.34 0.30 0.27 0.26 0.30 0.34 0.34 0.34 0.35 0.37 0.39"}, "peaks_in_eV_(and_Mb)": {"r²SCAN, whole hole": "533.5 (0.99), 535.7 (0.96), 542.8 (0.35)", "r²SCAN, half a hole": "533.7 (0.96), 535.7 (1.04), 537.2 (1.06)", "LAK, whole hole": "533.3 (0.98), 535.5 (0.93), 542.9 (0.34)"}, "edge_eV": {"r²SCAN, whole hole": 531.79, "r²SCAN, half a hole": 531.68, "LAK, whole hole": 531.72}, "mean_energy_eV": {"r²SCAN, whole hole": 538.16, "r²SCAN, half a hole": 538.35, "LAK, whole hole": 538.1}}, "absorption_with_the_defect": {"cross-section_in_Mb_at_every_0.5_eV_from_528_eV": {"r²SCAN, whole hole": "0.00 0.00 0.00 0.00 0.01 0.03 0.09 0.22 0.50 0.87 1.13 1.11 0.87 0.69 0.60 0.63 0.66 0.64 0.61 0.61 0.63 0.61 0.58 0.55 0.49 0.43 0.40 0.37 0.35 0.35 0.36 0.39 0.41 0.37 0.34 0.35 0.38 0.40 0.42 0.42 0.43", "r²SCAN, half a hole": "0.00 0.00 0.00 0.00 0.02 0.06 0.12 0.24 0.44 0.72 1.04 1.11 1.06 0.92 0.80 0.76 0.72 0.73 0.78 0.83 0.80 0.77 0.75 0.70 0.61 0.55 0.49 0.44 0.43 0.43 0.45 0.47 0.46 0.41 0.39 0.41 0.43 0.45 0.45 0.46 0.46", "LAK, whole hole": "0.00 0.00 0.00 0.00 0.01 0.04 0.11 0.26 0.57 0.94 1.14 1.04 0.83 0.67 0.58 0.59 0.63 0.62 0.60 0.60 0.60 0.58 0.55 0.51 0.47 0.42 0.39 0.36 0.33 0.34 0.36 0.40 0.40 0.36 0.34 0.36 0.38 0.39 0.41 0.42 0.42"}, "peaks_in_eV_(and_Mb)": {"r²SCAN, whole hole": "533.2 (1.16), 536.0 (0.66), 543.9 (0.41)", "r²SCAN, half a hole": "533.4 (1.11), 537.5 (0.83), 543.6 (0.48)", "LAK, whole hole": "533.1 (1.15), 536.1 (0.63), 543.7 (0.41)"}, "edge_eV": {"r²SCAN, whole hole": 531.57, "r²SCAN, half a hole": 531.52, "LAK, whole hole": 531.47}, "mean_energy_eV": {"r²SCAN, whole hole": 538.35, "r²SCAN, half a hole": 538.5, "LAK, whole hole": 538.29}}, "change_from_the_perfect_film_eV": {"edge": {"r²SCAN, whole hole": -0.21, "r²SCAN, half a hole": -0.16, "LAK, whole hole": -0.25}, "mean energy": {"r²SCAN, whole hole": 0.2, "r²SCAN, half a hole": 0.15, "LAK, whole hole": 0.18}}, "run_times": ["r²SCAN ground state, with core levels and field gradients, in VASP, 2 runs (167 to 168 atoms): 681 to 1,189 s each on 16 vCPUs (Intel Xeon).", "r²SCAN single point with a core hole, and its absorption at that density, in VASP, 2 runs (167 to 168 atoms): 2,190 to 3,126 s each on 16 vCPUs (AMD EPYC).", "r²SCAN single point with half a core hole, and its absorption at that density, in VASP, 2 runs (167 to 168 atoms): 2,221 to 2,460 s each on 16 vCPUs (AMD EPYC, Intel Xeon).", "LAK single point with a core hole, and its absorption at that density, in VASP, 2 runs (167 to 168 atoms): 1,951 to 3,190 s each on 16 vCPUs (AMD EPYC, Intel Xeon).", "LAK ground state, with core levels and field gradients, in VASP, 2 runs (167 to 168 atoms): 753 to 863 s each on 16 vCPUs (AMD EPYC, Intel Xeon)."]}